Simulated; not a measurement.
{"formula": "Sr2AlSi2", "space_group": "C2/m", "property": "optical response and colour of a metal", "method": {"name": "r²SCAN", "program": "dft", "known_error": "In our tests on 21 metals, its reflectance near 633 nm missed the measured one by 4 percentage points in the median, but by 19 to 28 in copper, TiN and AuAl₂, and in an earlier test by 38 in VN."}, "notes": ["The spectrum is that of independent particles, without local fields or spin–orbit coupling. The free electrons' damping isn't calculated, but taken as 0.1 eV. The transitions between bands are smeared by 0.1 eV, and their lifetimes, which would smooth peaks and dips, are left out.", "A reflectance is a flat surface's at normal incidence, and the colour is that of its mirror reflection in daylight. They and ε are means over polarisations. The film is free-standing and has that mean ε, and the sunlight is AM1.5G. The sphere is far smaller than the wavelength, and a value for a range is a mean over photon energy. The dip is the lowest clear local minimum from 390 to 750 nm, and its place is only rough.", "The lowest plasmon is taken as the first energy at which ε₁ rises through zero with an ε₂ under 2, or under 5 if that zero is sharp. The strongest peak of energy loss can lie far higher. Over 8 eV ε₁ often grazes zero, so the plasmon can be many eV wide, and another zero could have counted. Its energy hasn't been tested against measurement."], "values": {"unscreened_plasma_energy_of_free_electrons_eV": 2.36, "least_unscreened_plasma_energy_over_polarisations_eV": 1.67, "polarisation_of_plasmon_and_onset": "in the direction in which the crystal conducts best", "lowest_plasmon_eV": 12.61, "interband_onset_eV": null, "reflectance_percent": {"450 nm": 39, "550 nm": 40, "633 nm": 36, "650 nm": 35}, "permittivity_at_633_nm": {"ε1": 8.7, "ε2": 10}, "dip_in_reflectance": {"wavelength_nm": 730, "reflectance_percent": 33}, "interband_ε2": {"0.5 eV": 34, "0.75 eV": 25, "1 eV": 14, "1.25 eV": 8.8, "1.5 eV": 8.3, "2 eV": 11, "3 eV": 12, "5 eV": 6.8}, "colour_CIELAB": {"L*": 69, "a*": -3, "b*": 0, "C*": 3}, "sunlight_absorbed_by_an_opaque_piece_percent": 57, "daylight_through_a_10_nm_film_percent": 34, "width_of_hyperbolic_range_eV": 0.0, "absorption_of_a_small_sphere_in_water_um2_per_um3": {"400 to 700 nm": 13, "700 to 1350 nm": 9.6}, "mean_interband_ε2_from_800_to_2500_nm": 16}, "structure": {"cell": {"a": 11.838, "b": 4.469, "c": 10.885, "beta": 114.43}, "sites": [["Sr", "4i", 0.111, 0, 0.4109], ["Sr", "4i", 0.2809, 0, 0.8459], ["Al", "4i", 0.4472, 0, 0.1868], ["Si", "4i", 0.0362, 0, 0.915], ["Si", "4i", 0.4021, 0, 0.3909]], "relaxed_in": "r²SCAN", "starting_structure": "a calculated one from the Alexandria database"}, "ground_state": {"method": "r²SCAN", "program": "dft", "energy_above_hull_meV_per_atom": 75, "magnetic_order": "none"}, "notes_on_the_results": {"notes": ["The free electrons' plasma energy is 2.36 eV (2.9 along b, 2.3 along a and 1.7 perpendicular to the ab plane). The plasmon is given for light polarised in the direction in which the crystal conducts best. That polarisation's ε₁ first rises through zero at 1.38 eV, but with an ε₂ of 6.3 that is too damped to count as a plasmon. The lowest zero that is sharp, or has little loss, is the plasmon at 12.61 eV.", "Up to 8 eV, the mean ε₂ of the transitions between bands has a local peak of 13 at 3.4 eV. For light polarised in the direction in which the crystal conducts best, the ε₂ of the transitions between bands is already over 1 at 0.3 eV, the lowest energy that is looked at, so no onset is given. A clear window, in which it stays under 1 just above the plasmon, is looked for only where the plasmon lies under 5 eV.", "At 633 nm, by axis, ε is 6.2 + 8.0i at 38° from a, 8.2 + 8.7i along b and 12 + 14i at 14° from c. Depending on the polarisation, the reflectance runs from 32 to 43%, a contrast of 11 points.", "Between 0.5 and 5 eV, a small sphere of it in water absorbs with its most prominent peak at 1.29 eV, where its cross-section for each volume is 12 μm² per μm³ and ε is −2.3 + 6.6i for the polarisation that absorbs most. By 5 eV that cross-section has risen further, to 79. The sphere's plasmon needs ε₁ near −3.5 and a small ε₂.", "From 3.21 eV to 4.81 eV, ε₁ is negative for one polarisation and positive for another, and that is the widest of several such stretches. But to count as hyperbolic it has to be larger in size than ε₂ in both, and no such range is 0.05 eV wide. Within that stretch it comes nearest at 3.59 eV, where ε is −3.0 + 13i along c and 2.5 + 10i perpendicular to the bc plane."]}, "run_times": {"this_property": ["r²SCAN single point with independent-particle optics (10 atoms, 240 k-points, 120-point k-mesh for the optics, 125 bands, k·p interpolation between the k-points): 37 s on 16 vCPUs (AMD EPYC)."]}}